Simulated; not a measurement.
{"formula": "YPtCrO6", "space_group": "P-31c", "property": "plasma frequency and Fermi velocity", "method": {"name": "r²SCAN", "program": "The DFT code and BoltzTraP2 26.3.1", "known_error": "In our tests on 28 metals, its plasma frequencies missed the measured ones by 13% in the median and were mostly too high, most of all in the magnets Fe and FeSn, at 1.7 and 2.6 times the measured."}, "notes": ["BoltzTraP2 interpolated the bands from 709 irreducible k-points. The sums over the Fermi surface are at 300 K, without spin–orbit coupling, averaged over magnetic domains. The plasma frequency is Drude's, unscreened. All electrons are taken to have one mean free path λ, which isn't calculated. Correlations that make electrons heavier are left out.", "These are the figures of the magnetic order that is given, and can change much with that order.", "The remaining notes are on the crystal's structure and ground state.", "Without a U, r²SCAN can turn an insulating oxide or halide with moments into a metal.", "r²SCAN can give a metal moments that are too large, or that the real one lacks, and can choose the wrong order."], "caution": "The crystal's structure or ground state is in some doubt; see the notes after the results.", "values": {"plasma_frequency_eV": 0.69, "rms_fermi_velocity_1e5_m_per_s": 0.79, "resistivity_times_mean_free_path_1e-16_ohm_m2": 88.1, "lowest_plasma_frequency_eV": 0.66, "highest_plasma_frequency_eV": 0.74, "resistivity_times_mean_free_path_along_best_axis_1e-16_ohm_m2": 78.9, "resistivity_times_mean_free_path_along_worst_axis_1e-16_ohm_m2": 93.5, "spin_polarisation_of_current_percent": 100}, "structure": {"cell": {"a": 5.076, "c": 9.611}, "sites": [["Y", "2b", 0, 0, 0], ["Pt", "2c", "1/3", "2/3", 0.25], ["Cr", "2d", "2/3", "1/3", 0.25], ["O", "12i", 0.015, 0.3718, 0.6405]], "relaxed_in": "r²SCAN", "starting_structure": "a calculated one from the Open Quantum Materials Database"}, "ground_state": {"method": "r²SCAN", "program": "dft", "energy_above_hull_meV_per_atom": 146, "magnetic_order": "ferromagnetic"}, "notes_on_the_results": {"notes": ["The plasma frequency is 0.66 eV in the ab plane and 0.74 along c, with a root mean square of 0.69.", "The resistivity times λ is 93.5 × 10⁻¹⁶ Ω m² in the ab plane and 78.9 along c, with a harmonic mean of 88.1.", "The mean plasma frequency is 0.69 eV for the majority spin and 0.00 eV for the minority spin, which add in squares. In these sums the two spins have 0.35 and 0.00 states per eV and atom. With one relaxation time, the current's spin polarisation is 100%, in favour of the majority spin.", "The remaining notes are on the crystal's structure and ground state.", "A distortion to a lower symmetry strains the crystal by up to 0.5% and shifts atoms by up to 0.02 Å, which is averaged out in the structure that is given."]}, "run_times": {"this_property": ["r²SCAN single point with band energies, 6 runs (18 atoms, 432 k-points, spin-polarised): from 50 s (bands at 109 k-points) to 65 s (bands at 320 k-points) on 16 vCPUs (AMD EPYC), summing to 5.9 min.", "BoltzTraP2, band interpolation and Boltzmann transport, 3 runs (18 atoms, 11 bands): from 4 s (109 irreducible k-points) to 7 s (709 irreducible k-points) on 4 vCPUs (AMD EPYC), summing to 16 s.", "Together these used 95 vCPU-minutes."]}}